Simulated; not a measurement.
{"formula": "Bi3Se4", "space_group": "R-3m", "property": "phonon-limited electrical resistivity", "method": {"name": "An attempt at harmonic phonons and their coupling to the electrons by linear response in r²SCAN, without spin–orbit coupling", "program": "dft", "known_error": "In our tests, several metals that have been made had an imaginary phonon in PBEsol, and of the 48 that didn't, three had one in r²SCAN."}, "notes": ["The second relaxation and the linear response have no dispersion forces."], "structure": {"cell": {"a": 4.325, "c": 37.706}, "sites": [["Bi", "3a", 0, 0, 0], ["Bi", "6c", 0, 0, 0.4281], ["Se", "6c", 0, 0, 0.1313], ["Se", "6c", 0, 0, 0.2905]], "relaxed_in": "r²SCAN+rVV10", "starting_structure": "a calculated one from the Materials Project"}, "values": {"resistivity_300K_microohm_cm": null}, "ground_state": {"method": "r²SCAN+rVV10", "program": "dft", "energy_above_hull_meV_per_atom": 76, "magnetic_order": "none"}, "notes_on_the_results": {"notes": ["No value is given. Its phonons are real at the calculated wavevectors but come out imaginary between them, as they do in a crystal that is nearly unstable, or on a mesh that is too coarse. One such is 2.2i meV, at q = (0, 0, 1.5) in the reciprocal axes of the cell that is given, which may be a real instability or the interpolation's fault. There were 2 runs, in which the phonons' mesh, the k-points and the Fermi surface's mesh stood for supercells of the following widths. At 16, 33 and 98 Å, some phonons came out imaginary between the calculated wavevectors. At 22, 44 and 131 Å, the same happened. No larger mesh was tried, by our limits on a calculation's memory and time. For the linear response, the crystal was first relaxed again in r²SCAN, where its volume is 3.8% larger, its cell's proportions change by 3% and its atoms move by up to 0.12 Å. Spin–orbit coupling is left out, which may matter with Bi."]}, "run_times": {"this_property": ["r²SCAN single point (7 atoms, 64 k-points): 6 s on 4 vCPUs (AMD EPYC).", "r²SCAN relaxation (7 atoms, 196 k-points, 7 steps): 29 s on 4 vCPUs (AMD EPYC).", "r²SCAN relaxation (7 atoms, 432 k-points, 5 steps): 11 s on 16 vCPUs (AMD EPYC).", "r²SCAN DFPT electron–phonon coupling with its ground state, Boltzmann resistivity and Eliashberg equations, stopped early after an imaginary phonon, 2 runs (7 atoms): 73 min (128 k-points, 16-point q-mesh) and 11 h (392 k-points, 49-point q-mesh) on 60 vCPUs (Intel Xeon).", "Together these used 762 vCPU-hours."]}}